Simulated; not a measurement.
{"series": "Guests put into the same voids of amorphous WN, in which only the guest changes", "guest": "Be", "host": "amorphous WN", "what": "One extra Be atom, put in turn into each cell's roomiest void and the roomiest that lies 4.5 Å or more from that, and the lowest way that was found out of the place in which it comes to rest. That can be the site of a host atom, which it has pushed away. These are single hops, often uphill or with neighbours moving too, and not a path across the film.", "method": "Plane-wave PAW DFT in our DFT code, in neutral cells at the host's own lattice, with a Gaussian smearing of 0.1 eV and no vibrational terms. r²SCAN relaxed the atoms to about 0.025 eV/Å, and ran climbing-image elastic bands to 0.06, at the one k-point (¼, ¼, ¼) and without the program's default test that a top has only one unstable direction. Its energies are single points with a search for lower electronic states, on a shifted 2×2×2 mesh, with a smooth cutoff centred on 510 eV, and are extrapolated to no smearing. PBEsol and RPBE have the same structures, scaled to the host's volume in that functional, with no relaxation or search of their own, so a very low barrier can come out negative. They start from r²SCAN's state, or for a foreign guest from V to Ni afresh, with a moment on it.", "search": "The learned potential PET-MAD-S 1.6 let the guest fall, up to six times, to any lower state that it found within 2 Å or behind a barrier under 0.3 eV. It then pulled it in up to 16 directions until it rested in a well 2 Å or more away, and relaxed up to six of those paths. r²SCAN ran up to four of the lowest. From r²SCAN's start, another learned potential then made bands to up to 32 points around the guest, and r²SCAN ran up to three of the lowest. Where r²SCAN met a lower start, both searches proposed again from there, for up to six rounds in all. r²SCAN's lowest band from the last start that moves the guest 1.8 Å or more is given, with any that ends in a well preferred.", "definitions": "The solution energy is the cell's with the guest, less the host's and that of an atom of the guest's element. Where the host relaxed to a lower state once the guest was taken out, that state is the reference (host_settled_by_eV). The barrier is the path's top over its start, and the top over the element is the sum of those two. Any settling of the glass along the path counts in its top and end. An element's reference is its crystal, relaxed in each functional: hexagonal close-packed Be. A rate is (kT/h) exp(−barrier/kT), with that prefactor assumed, for a guest that is already at the start. It ignores the hop back, and so is no rate of diffusion. Neighbours lie within 0.45 Å of the sum of the two covalent radii. Charges and volumes are Bader's, and are null where the program warned of unstable basins at or beside the guest, and for Be, whose charges proved erratic. Moments are Hirshfeld's, and in a host that is otherwise no magnet a small one on the cell alone may be an artefact. atoms_near lists those within 3.6 Å of the guest, by their x, y and z from it in Å. band is at the one k-point, and gives each image's distance of the guest from its start in Å, and its energy in eV. Of the other bands, an unfinished one was usually stopped as too high, so its top is no saddle, and one to no well ends under 0.05 eV below its top. band's_warnings are the program's own codes. estimated_change_at_a_relaxed_volume_eV comes from the pressures and the bulk modulus, and isn't included in any value.", "lab_check": "This missed its check. It rests on three loose measurements of Cu's activation energy, with a mark of 25% on average. The last probably includes the energy of solution, and our mean top over the element is 58% under it. We found no value that we could use for amorphous Ta–N, Ta–Si–N, Ti–Si–N, W–N or a carbide. In 32 scored cases in metallic glasses the same barrier was on average 53% off, and too low in all. So these single hops' barriers and rates shouldn't be taken for those of long-range diffusion. No solution energy was checked.", "known_errors": "Sites differ, so in nitrides and carbides a case's mean solution energy has a standard error of about 0.24 eV (34% of its typical size), and its mean barrier one of 0.23 eV (18%). In other hosts those are 0.16 eV (26%) and 0.18 eV (16%). A missed path leaves a barrier too high, and a missed site leaves a solution energy too high and usually its barrier too low. A settling of the glass that no run exposed counts as binding, and leaves a solution energy too low. The later rounds of the search lowered the first round's top by over 0.1 eV in 161 of 791 voids. In 5% of hops the motion across the top is chiefly the host's, so the barrier of the guest's own step may differ. In 15 cases, a search twice as hard from another seed moved 90 solution energies by a mean of 0.24 eV (31% of their mean size): 22 down and 14 up by over 0.1 eV, and at worst by 2.0. It moved 88 barriers by a mean of 0.29 eV (22% of their mean size): 22 down and 24 up by over 0.1 eV, and at worst by 2.5. It moved those 15 cases' mean barriers by a mean of 0.16 eV (12% of their mean size). Going from the one k-point to the mesh moved 1309 barriers of voids and vacancies by a mean of 0.05 eV (5% of their mean size), and a 3×3×3 mesh then moved 16 voids' barriers by a mean of 0.02 eV (1% of their mean size). VASP's r²SCAN, on the same structures, differed from 23 barriers by a mean of 0.005 eV (0.5% of their mean size). The test of a top's order left 13 voids' barriers unchanged, 12 of them in metallic glasses. Three more, in trial cells of nitrides, gave no comparison, as the repeat found a lower start. No larger cell was tried.", "the_host": {"cells": "3 periodic cells with no surface, chosen from four or five for a low energy and no strong Bragg peak, though so small a cell can be partly ordered or demixed. Learned potentials quenched them from the melt (NEP89, under 1 GPa, at about 200 and 500 K/ps; PET-MAD-S 1.6 at about 300 K/ps), with springs to keep hot anions from pairing. The learned PET-MAD-S 1.6 annealed each briefly and kept whichever of 360 or more local disturbances, swaps of unlike atoms among them, lowered it, and r²SCAN relaxed it to about zero stress. Such a glass can still settle further, and a deposited film can be more porous, less pure or crystalline.", "atoms_in_a_cell": {"N": 56, "W": 56}, "in_r²SCAN_without_spin": {"density_g_cm3": 14.01, "one_cell's_rough_bulk_modulus_GPa": 280, "states_at_the_Fermi_level_per_eV_and_atom": 0.3, "mean_Bader_charges_e": {"N": -1.47, "W": 1.47}}}, "over_the_voids": {"solution_energy_eV": {"count": 6, "mean": {"PBEsol": -0.92, "RPBE": -0.57}, "r²SCAN's_range": [-1.07, -0.4], "r²SCAN's_standard_error": 0.11, "methods'_agreement_beyond_0.05_eV": {"on_each_member's_sign": {"agree": 6, "disagree": 0}, "on_each_pair's_order": {"agree": 14, "disagree": 0, "too_close_to_tell": 1}}}, "barrier_eV": {"count": 6, "mean": {"r²SCAN": 0.91, "PBEsol": 0.82, "RPBE": 0.81}, "r²SCAN's_range": [0.47, 1.35], "r²SCAN's_standard_error": 0.14, "methods'_agreement_beyond_0.05_eV": {"on_each_member's_sign": {"agree": 6, "disagree": 0}, "on_each_pair's_order": {"agree": 11, "disagree": 1, "too_close_to_tell": 3}}}, "top_over_the_element_eV": {"count": 6, "mean": {"r²SCAN": 0.12, "PBEsol": -0.1, "RPBE": 0.24}, "r²SCAN's_range": [-0.56, 0.5], "r²SCAN's_standard_error": 0.18, "methods'_agreement_beyond_0.05_eV": {"on_each_member's_sign": {"agree": 5, "disagree": 0, "too_close_to_tell": 1}, "on_each_pair's_order": {"agree": 12, "disagree": 2, "too_close_to_tell": 1}}}}, "voids": [{"cell": 1, "solution_energy_eV": {"r²SCAN": -0.4, "PBEsol": -0.43, "RPBE": -0.06}, "barrier_eV": {"r²SCAN": 0.9, "PBEsol": 0.69, "RPBE": 0.83}, "top_over_the_element_eV": {"r²SCAN": 0.5, "PBEsol": 0.26}, "end_over_start_eV": {"r²SCAN": -0.2, "PBEsol": -0.28, "RPBE": -0.24}, "log10_of_the_hop's_rate_per_s": {"100 °C": {"r²SCAN": 0.7, "PBEsol": 3.6, "RPBE": 1.7, "spread": 2.9}, "400 °C": {"r²SCAN": 6.4, "PBEsol": 8.0, "RPBE": 7.0, "spread": 1.6}}, "in_r²SCAN": {"start's_distance_from_the_void_Å": 1.1, "at_the_start": {"neighbours": {"N": {"count": 4, "shortest_Å": 1.69, "mean_Å": 1.8}, "W": {"count": 5, "shortest_Å": 2.62, "mean_Å": 2.74}}, "charge_e": null, "moment_μB": 0.0, "atoms_near": "N -0.42 -1.33 0.95; N -0.05 1.28 1.17; N 1.13 0.79 -1.29; N -1.68 0.24 -0.84; N -0.16 -1.70 -1.59; W -1.85 -1.81 -0.41; W -1.87 1.84 0.38; W -0.74 0.92 -2.50; W -1.37 -0.32 2.46; W 1.47 2.43 0.26; N 2.08 -0.89 1.74; W 1.44 0.82 2.58; W 1.51 -1.09 -2.58; W 0.99 -2.60 1.57"}, "host_atoms_displaced_over_1_Å_at_the_start": {}, "rise_in_the_cell's_pressure_on_insertion_GPa": -0.11, "estimated_change_at_a_relaxed_volume_eV": {"solution_energy": 0.0, "barrier": 0.0}, "at_the_top": {"neighbours": {"N": {"count": 3, "shortest_Å": 1.65, "mean_Å": 1.81}, "W": {"count": 4, "shortest_Å": 2.4, "mean_Å": 2.63}}, "charge_e": null, "moment_μB": 0.0, "atoms_near": "N -1.17 0.16 -1.16; N 0.37 -1.55 0.49; N -1.58 0.17 1.39; N 1.99 0.67 -1.06; W -0.13 -0.82 2.25; N 1.03 0.89 2.13; W -1.20 -1.92 -1.19; W 0.38 0.96 -2.40; N 0.48 -1.23 -2.31; W -2.94 0.09 -0.02; N 0.16 2.79 -0.98"}, "moving_most_across_the_top": "the guest", "at_the_end": {"neighbours": {"N": {"count": 3, "shortest_Å": 1.64, "mean_Å": 1.65}, "W": {"count": 4, "shortest_Å": 2.52, "mean_Å": 2.74}}, "charge_e": null, "moment_μB": 0.0}, "jump_Å": 3.61, "neighbours_left_behind": 9, "other_atoms_that_moved_over_1_Å": [], "band": [[0.0, 0.0], [0.0, 0.07], [0.6, 0.23], [1.2, 0.62], [1.8, 0.74], [2.2, 0.94], [2.7, 0.38], [3.2, 0.01], [3.6, -0.2]], "other_bands'_tops_eV": ["0.94", "0.94", "0.98", "0.98", "1.00"], "moved_with_spin": false, "rise_in_the_cell's_pressure_from_start_to_top_GPa": -0.36}}, {"cell": 1, "solution_energy_eV": {"r²SCAN": -0.57, "PBEsol": -0.69, "RPBE": -0.36}, "barrier_eV": {"r²SCAN": 1.01, "PBEsol": 1.13, "RPBE": 0.83}, "top_over_the_element_eV": {"r²SCAN": 0.44, "PBEsol": 0.44, "RPBE": 0.46}, "end_over_start_eV": {"r²SCAN": -0.03, "PBEsol": 0.02, "RPBE": -0.11}, "log10_of_the_hop's_rate_per_s": {"100 °C": {"r²SCAN": -0.8, "PBEsol": -2.3, "RPBE": 1.7, "spread": 4.0}, "400 °C": {"r²SCAN": 5.6, "PBEsol": 4.7, "RPBE": 7.0, "spread": 2.3}}, "in_r²SCAN": {"start's_distance_from_the_void_Å": 0.6, "at_the_start": {"neighbours": {"N": {"count": 3, "shortest_Å": 1.65, "mean_Å": 1.66}, "W": {"count": 6, "shortest_Å": 2.5, "mean_Å": 2.8}}, "charge_e": null, "moment_μB": 0.0}, "host_atoms_displaced_over_1_Å_at_the_start": {}, "rise_in_the_cell's_pressure_on_insertion_GPa": 0.47, "estimated_change_at_a_relaxed_volume_eV": {"solution_energy": 0.0, "barrier": -0.03}, "at_the_top": {"neighbours": {"N": {"count": 3, "shortest_Å": 1.55, "mean_Å": 1.6}, "W": {"count": 5, "shortest_Å": 2.26, "mean_Å": 2.55}}, "charge_e": null, "moment_μB": 0.0, "atoms_near": "N 0.65 -1.38 0.23; N 0.61 0.86 -1.19; N -1.23 0.47 1.02; W -0.31 2.23 0.11; W -1.49 -1.64 0.44; N -1.77 -0.55 -1.37; W 2.23 -0.34 -0.77; N 1.39 1.68 1.22; W -0.65 0.64 -2.71; W -2.81 0.91 -0.34; W 1.98 -2.27 1.27; N 3.20 1.41 -0.61; W -1.70 1.87 2.52; N 2.60 -0.68 2.35; N -2.21 2.71 0.72"}, "moving_most_across_the_top": "the guest", "at_the_end": {"neighbours": {"N": {"count": 3, "shortest_Å": 1.63, "mean_Å": 1.67}, "W": {"count": 6, "shortest_Å": 2.38, "mean_Å": 2.64}}, "charge_e": null, "moment_μB": 0.0}, "jump_Å": 3.34, "neighbours_left_behind": 6, "other_atoms_that_moved_over_1_Å": [], "band": [[0.0, 0.0], [0.1, 0.15], [0.7, 0.48], [1.4, 1.05], [2.0, 0.84], [2.6, 0.65], [3.1, 0.2], [3.3, -0.01]], "other_bands'_tops_eV": ["1.12", "2.10", "2.11 (unfinished)", "2.11 (unfinished)"], "moved_with_spin": false, "rise_in_the_cell's_pressure_from_start_to_top_GPa": 1.12}}, {"cell": 2, "doubts": ["Some of these results are doubtful; see the notes after them."], "solution_energy_eV": {"r²SCAN": -0.88, "PBEsol": -1.02, "RPBE": -0.59}, "barrier_eV": {"r²SCAN": 0.54, "PBEsol": 0.51, "RPBE": 0.49}, "top_over_the_element_eV": {"r²SCAN": -0.34, "PBEsol": -0.51, "RPBE": -0.1}, "end_over_start_eV": {"r²SCAN": 0.13, "PBEsol": 0.16, "RPBE": 0.1}, "log10_of_the_hop's_rate_per_s": {"100 °C": {"r²SCAN": 5.6, "PBEsol": 6.0, "RPBE": 6.2, "spread": 0.6}, "400 °C": {"r²SCAN": 9.1, "PBEsol": 9.3, "RPBE": 9.5, "spread": 0.4}}, "host_settled_by_eV": {"r²SCAN": 1.19}, "in_r²SCAN": {"start's_distance_from_the_void_Å": 1.0, "at_the_start": {"neighbours": {"N": {"count": 4, "shortest_Å": 1.7, "mean_Å": 1.76}, "W": {"count": 4, "shortest_Å": 2.41, "mean_Å": 2.68}}, "charge_e": null, "moment_μB": 0.0, "atoms_near": "N -0.59 0.09 1.59; N -1.42 0.34 -0.90; N 1.40 -1.02 0.31; N 0.59 1.70 -0.44; W -1.39 1.86 0.65; W 2.36 0.41 -1.00; W 0.28 -1.81 2.04; W -0.87 2.06 -1.98; N -0.87 -2.93 0.58; W 1.82 -2.15 -1.34; N 0.09 -2.11 -2.29; N 2.07 1.39 1.99; W -3.20 -0.33 -0.46; W 0.45 0.73 3.24; W 2.74 -0.63 1.89; N -3.03 -1.26 1.16; N 0.01 0.80 -3.41"}, "host_atoms_displaced_over_1_Å_at_the_start": {"N": 1, "W": 2}, "rise_in_the_cell's_pressure_on_insertion_GPa": -0.46, "estimated_change_at_a_relaxed_volume_eV": {"solution_energy": -0.01, "barrier": 0.0}, "at_the_top": {"neighbours": {"N": {"count": 3, "shortest_Å": 1.63, "mean_Å": 1.78}, "W": {"count": 3, "shortest_Å": 2.45, "mean_Å": 2.66}}, "charge_e": null, "moment_μB": 0.0}, "moving_most_across_the_top": "the guest", "at_the_end": {"neighbours": {"N": {"count": 3, "shortest_Å": 1.6, "mean_Å": 1.65}, "W": {"count": 3, "shortest_Å": 2.54, "mean_Å": 2.68}}, "charge_e": null, "moment_μB": 0.0}, "jump_Å": 2.34, "neighbours_left_behind": 7, "other_atoms_that_moved_over_1_Å": [], "band": [[0.0, 0.0], [0.5, 0.17], [1.0, 0.41], [1.4, 0.44], [1.8, 0.52], [2.0, 0.33], [2.3, 0.11]], "other_bands'_tops_eV": ["0.52", "1.00", "1.26 (unfinished)", "1.37 (unfinished)", "2.02 (unfinished)"], "moved_with_spin": false, "rise_in_the_cell's_pressure_from_start_to_top_GPa": 0.12}, "notes_on_the_results": {"doubts": ["The host settled by 1.2 eV around this guest, so its cell is no longer quite the one that other guests met."]}}, {"cell": 2, "solution_energy_eV": {"r²SCAN": -1.03, "PBEsol": -1.49, "RPBE": -0.99}, "barrier_eV": {"r²SCAN": 0.47, "PBEsol": 0.43, "RPBE": 0.44}, "top_over_the_element_eV": {"r²SCAN": -0.56, "PBEsol": -1.06, "RPBE": -0.55}, "end_over_start_eV": {"r²SCAN": 0.31, "PBEsol": 0.31, "RPBE": 0.26}, "log10_of_the_hop's_rate_per_s": {"100 °C": {"r²SCAN": 6.6, "PBEsol": 7.1, "RPBE": 6.9, "spread": 0.5}, "400 °C": {"r²SCAN": 9.6, "PBEsol": 10.0, "RPBE": 9.8, "spread": 0.4}}, "in_r²SCAN": {"start's_distance_from_the_void_Å": 2.5, "at_the_start": {"neighbours": {"N": {"count": 3, "shortest_Å": 1.63, "mean_Å": 1.66}, "W": {"count": 3, "shortest_Å": 2.59, "mean_Å": 2.73}}, "charge_e": null, "moment_μB": 0.0}, "host_atoms_displaced_over_1_Å_at_the_start": {"W": 2}, "rise_in_the_cell's_pressure_on_insertion_GPa": 0.26, "estimated_change_at_a_relaxed_volume_eV": {"solution_energy": 0.0, "barrier": 0.0}, "at_the_top": {"neighbours": {"N": {"count": 3, "shortest_Å": 1.65, "mean_Å": 1.76}, "W": {"count": 3, "shortest_Å": 2.71, "mean_Å": 2.79}}, "charge_e": null, "moment_μB": 0.0}, "moving_most_across_the_top": "the guest", "at_the_end": {"neighbours": {"N": {"count": 4, "shortest_Å": 1.69, "mean_Å": 1.79}, "W": {"count": 5, "shortest_Å": 2.6, "mean_Å": 2.8}}, "charge_e": null, "moment_μB": 0.0}, "jump_Å": 2.02, "neighbours_left_behind": 3, "other_atoms_that_moved_over_1_Å": [], "band": [[0.0, 0.0], [0.4, 0.16], [0.8, 0.11], [1.2, 0.27], [1.6, 0.45], [1.8, 0.43], [2.0, 0.36]], "other_bands'_tops_eV": ["0.45", "1.02 (unfinished)", "1.48 (unfinished)"], "moved_with_spin": false, "rise_in_the_cell's_pressure_from_start_to_top_GPa": -0.17}}, {"cell": 3, "solution_energy_eV": {"PBEsol": -0.78, "RPBE": -0.53}, "barrier_eV": {"PBEsol": 1.04, "RPBE": 1.16}, "top_over_the_element_eV": {"PBEsol": 0.26, "RPBE": 0.62}, "end_over_start_eV": {"PBEsol": 0.57, "RPBE": 0.64}, "log10_of_the_hop's_rate_per_s": {"100 °C": {"r²SCAN": -3.0, "PBEsol": -1.1, "RPBE": -2.7, "spread": 1.9}, "400 °C": {"r²SCAN": 4.3, "PBEsol": 5.4, "RPBE": 4.5, "spread": 1.1}}, "in_r²SCAN": {"start's_distance_from_the_void_Å": 1.8, "at_the_start": {"neighbours": {"N": {"count": 3, "shortest_Å": 1.72, "mean_Å": 1.76}, "W": {"count": 5, "shortest_Å": 2.53, "mean_Å": 2.67}}, "charge_e": null, "moment_μB": 0.0, "atoms_near": "N -0.80 -1.36 0.68; N -1.10 1.32 0.31; N 1.52 -0.34 -0.94; W 0.23 1.91 1.65; W -0.04 -0.66 2.45; W 2.39 0.55 0.68; W -1.60 -1.83 -1.12; W 0.76 -1.44 -2.55; N -2.97 -0.24 -0.99; N -1.43 1.79 -2.20; N 1.91 2.61 0.49; N 1.65 -2.81 0.45; N -1.16 -0.94 -2.96; W -3.14 1.09 0.58; W -1.26 3.15 -0.76"}, "host_atoms_displaced_over_1_Å_at_the_start": {}, "rise_in_the_cell's_pressure_on_insertion_GPa": 0.42, "estimated_change_at_a_relaxed_volume_eV": {"solution_energy": 0.0, "barrier": 0.0}, "at_the_top": {"neighbours": {"N": {"count": 3, "shortest_Å": 1.68, "mean_Å": 1.8}, "W": {"count": 4, "shortest_Å": 2.5, "mean_Å": 2.83}}, "charge_e": null, "moment_μB": 0.0, "atoms_near": "N 1.03 -1.29 0.29; N -1.52 0.39 -0.74; N 0.46 1.94 -0.06; N -1.27 0.01 2.02; W -1.50 1.88 0.71; N 1.01 -0.74 -2.24; W -1.11 -0.46 -2.57; N 1.85 1.30 1.74; W 2.50 1.58 -0.26; W 2.20 -0.76 1.92; W 2.69 -0.95 -1.02; W 0.52 -2.75 -1.24; N -0.32 1.46 -2.69; N -1.40 -2.24 -1.63; W 0.21 1.04 3.07; W 1.73 1.20 -2.86; N -3.20 -1.54 0.39; W -2.11 2.01 -2.10; W -0.24 -1.58 3.22"}, "moving_most_across_the_top": "the guest", "at_the_end": {"neighbours": {"N": {"count": 4, "shortest_Å": 1.7, "mean_Å": 1.76}, "W": {"count": 6, "shortest_Å": 2.38, "mean_Å": 2.63}}, "charge_e": null, "moment_μB": 0.0}, "jump_Å": 3.13, "neighbours_left_behind": 8, "other_atoms_that_moved_over_1_Å": [], "band": [[0.0, 0.0], [0.2, 0.27], [0.6, 0.54], [1.2, 0.57], [1.9], [2.3, 1.21], [2.7, 1.12], [3.1, 0.83]], "other_bands'_tops_eV": ["1.31", "1.63 (unfinished)", "2.78 (unfinished)"], "moved_with_spin": false, "rise_in_the_cell's_pressure_from_start_to_top_GPa": -0.65}}, {"cell": 3, "solution_energy_eV": {"r²SCAN": -1.07, "PBEsol": -1.14, "RPBE": -0.87}, "barrier_eV": {"r²SCAN": 1.35, "PBEsol": 1.14, "RPBE": 1.13}, "top_over_the_element_eV": {"r²SCAN": 0.27, "PBEsol": 0.01, "RPBE": 0.26}, "end_over_start_eV": {"r²SCAN": 0.98, "PBEsol": 0.89, "RPBE": 0.86}, "log10_of_the_hop's_rate_per_s": {"100 °C": {"r²SCAN": -5.3, "PBEsol": -2.5, "RPBE": -2.4, "spread": 2.9}, "400 °C": {"r²SCAN": 3.1, "PBEsol": 4.6, "RPBE": 4.7, "spread": 1.6}}, "in_r²SCAN": {"start's_distance_from_the_void_Å": 1.5, "at_the_start": {"neighbours": {"N": {"count": 3, "shortest_Å": 1.59, "mean_Å": 1.63}, "W": {"count": 4, "shortest_Å": 2.49, "mean_Å": 2.7}}, "charge_e": null, "moment_μB": 0.0}, "host_atoms_displaced_over_1_Å_at_the_start": {}, "rise_in_the_cell's_pressure_on_insertion_GPa": 0.82, "estimated_change_at_a_relaxed_volume_eV": {"solution_energy": -0.01, "barrier": -0.01}, "at_the_top": {"neighbours": {"N": {"count": 2, "shortest_Å": 1.67, "mean_Å": 1.77}, "W": {"count": 4, "shortest_Å": 2.38, "mean_Å": 2.56}}, "charge_e": null, "moment_μB": 0.0, "atoms_near": "N 0.74 -1.34 0.67; N -0.71 1.54 -0.79; N 1.26 -0.46 -1.67; N 0.19 1.13 1.98; N -2.19 -0.14 0.67; W 0.67 2.24 0.41; W -0.61 -0.46 -2.34; W 1.80 -0.02 1.77; N -1.66 -1.93 -1.24; W -1.73 -2.12 0.85; W 2.17 -2.04 -0.63; W 2.80 0.66 -1.19; N -0.80 -1.68 2.62; N 1.78 2.23 -1.67; W -0.87 0.18 3.35; W -3.31 -0.50 -1.10; W -1.51 1.87 -2.62"}, "moving_most_across_the_top": "the guest", "at_the_end": {"neighbours": {"N": {"count": 2, "shortest_Å": 1.64, "mean_Å": 1.65}, "W": {"count": 5, "shortest_Å": 2.38, "mean_Å": 2.46}}, "charge_e": null, "moment_μB": 0.0}, "jump_Å": 2.59, "neighbours_left_behind": 6, "other_atoms_that_moved_over_1_Å": [], "band": [[0.0, 0.0], [0.1, 0.14], [0.4, 0.39], [1.1, 0.58], [1.7, 1.33], [2.3, 1.02], [2.6, 1.0]], "other_bands'_tops_eV": ["1.33", "1.34", "1.90", "1.91 (unfinished)", "2.31 (unfinished)"], "moved_with_spin": false, "rise_in_the_cell's_pressure_from_start_to_top_GPa": 0.36}}], "run_times": ["a search for paths on the learned potential PET-MAD-S 1.6 (113 atoms): 3,376 s on 16 vCPUs (AMD EPYC).", "r²SCAN relaxations and elastic bands in our DFT code, for a guest in a void, 14 runs (113 atoms): 30 to 82 s each on one H100.", "searches for saddles and their ends with a learned potential, and not DFT, 7 runs (113 atoms): 54 to 136 s each on one shared H100.", "searches for lower electronic states, and single points in r²SCAN, PBEsol and RPBE, in our DFT code, 10 runs (112 to 113 atoms): 28 to 102 s each on one H100.", "a search for paths on the learned potential PET-MAD-S 1.6 (113 atoms): 1,444 s on 4 vCPUs (AMD EPYC).", "r²SCAN relaxation of an element's crystal in our DFT code (2 atoms): 7 s on 8 vCPUs (AMD EPYC).", "PBEsol relaxation of an element's crystal in our DFT code (2 atoms): 6 s on 8 vCPUs (AMD EPYC).", "RPBE relaxation of an element's crystal in our DFT code (2 atoms): 6 s on 8 vCPUs (AMD EPYC).", "searches for lower electronic states, and single points in r²SCAN, PBEsol and RPBE, in our DFT code (112 atoms): 30 s on one H200."]}